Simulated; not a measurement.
{"formula": "DyCu3Fe4O12", "space_group": "Im-3", "property": "phonon spectrum", "method": {"name": "harmonic phonons by finite displacements in r²SCAN+U", "program": "Our DFT code for the forces and phonopy 4.13 for the interpolation, with our own scripts for the force constants and sums", "known_error": "In our tests of r²SCAN on magnetic insulators, mostly with a U, the highest optical frequency at Γ, without any longitudinal shift, was typically 1% from the measured one and at worst 35% (17 crystals), and the entropy, which lacks the spins' part, up to 22% too low (4)."}, "notes": ["The force constants are from frozen waves at 3 distinct wavevectors, on a superlattice that is at least 12 Å across.", "The LO–TO splitting is from Born charges and ε∞ found by perturbation theory in our DFT code with PBEsol+U, on the crystal as relaxed in PBEsol+U, with a U of 3.5 eV on Fe, so the longitudinal modes and the highest frequency are less sure than the rest.", "The optical frequencies at Γ are without the shift of the longitudinal modes.", "The sums over the modes are given whether or not the crystal survives to each temperature, and leave out anharmonicity, thermal expansion and the spins' part.", "The sums also lack the part of the 4f electrons that are held in the core.", "An instability between the calculated wavevectors could be missed, as could a weak one to a uniform strain.", "The Debye temperature is that of a Debye spectrum with the same mean frequency, and can lie far from the usual one, which rests on the sound waves.", "The dispersion's lines are in the reciprocal axes of the conventional cell, and run from Γ up to the wave that doubles the primitive cell. A point with * is interpolated, which is least sure for the lowest branches, and can make a real mode imaginary. At ζ = 0 the longitudinal modes have their shift for that direction.", "Our tests of these vibrations against measurement had no crystal with a partly filled 4f shell in the core.", "The remaining notes are on the crystal's structure and ground state.", "The measured crystal that matches it was made under high pressure, and may be only metastable at normal pressure.", "Dy is calculated as trivalent, with its 4f electrons held in the core, so their moment and levels are left out. Its PAW file is pslibrary's, regenerated with an added f projector that was set by agreement with VASP.", "r²SCAN binds monovalent Cu in oxides too weakly against divalent Cu and the metal, by about 0.1 eV for each Cu atom in our test against measurement. So it makes Cu₂O unstable against CuO and Cu, though the real one is stable.", "In our tests on oxides, the gap in r²SCAN with a U missed measured ones by 0.5 eV on average, and was about as often too wide as too narrow.", "r²SCAN+U can choose the wrong magnetic order, or give one to a crystal that really has none."], "structure": {"cell": {"a": 7.361}, "sites": [["Dy", "2a", 0, 0, 0], ["Cu", "6b", 0, 0.5, 0.5], ["Fe", "8c", 0.25, 0.25, 0.25], ["O", "24g", 0, 0.1646, 0.3082]], "relaxed_in": "r²SCAN+U (U = 2.5 eV on Fe)", "starting_structure": "a measured one from the Crystallography Open Database"}, "values": {"has_imaginary_modes": false, "highest_frequency_cm-1": 643, "optical_frequencies_at_gamma_cm-1": [59, 59, 59, 151, 151, 151, 164, 164, 173, 173, 173, 207, 227, 227, 227, 233, 233, 233, 276, 276, 276, 309, 309, 309, 334, 334, 334, 339, 339, 418, 418, 418, 443, 443, 443, 458, 484, 484, 484, 498, 499, 499, 499, 520, 520, 569, 591, 591, 591, 595, 595, 595, 604, 604, 610, 610, 610], "highest_longitudinal_frequency_at_gamma_cm-1": 611, "frequencies_at_zone_boundary_cm-1": {"N": [58, 73, 97, 116, 117, 132, 139, 152, 164, 164, 177, 178, 198, 199, 204, 213, 216, 237, 238, 242, 244, 258, 262, 274, 275, 299, 307, 326, 331, 331, 353, 373, 393, 402, 410, 446, 449, 468, 470, 475, 480, 486, 490, 493, 516, 525, 528, 550, 550, 553, 571, 585, 592, 599, 610, 611, 626, 629, 635, 643], "H": [96, 96, 96, 134, 134, 134, 162, 162, 162, 183, 183, 183, 185, 185, 185, 197, 197, 197, 230, 230, 230, 291, 291, 294, 294, 294, 306, 306, 306, 313, 389, 389, 412, 412, 412, 455, 455, 455, 461, 462, 462, 494, 494, 494, 502, 502, 502, 559, 559, 559, 582, 602, 602, 602, 603, 603, 609, 640, 640, 640]}, "dispersion_cm-1": {"(ζ, 0, 0)": {"ζ = 0": [0, 0, 0, 59, 59, 70, 151, 151, 153, 164, 164, 173, 173, 173, 207, 227, 227, 227, 233, 233, 238, 276, 276, 299, 309, 309, 310, 334, 334, 339, 339, 339, 418, 418, 424, 443, 443, 443, 458, 484, 484, 484, 498, 499, 499, 520, 520, 568, 569, 591, 591, 595, 595, 595, 597, 604, 604, 610, 610, 611], "ζ = 1/2*": [73, 74, 84, 92, 98, 151, 153, 154, 157, 166, 168, 171, 180, 181, 198, 206, 221, 223, 233, 246, 255, 259, 262, 281, 295, 303, 314, 323, 325, 327, 365, 373, 404, 406, 410, 451, 455, 458, 459, 462, 478, 495, 500, 500, 501, 514, 538, 539, 544, 567, 579, 598, 600, 600, 604, 604, 611, 628, 630, 641], "ζ = 1": [96, 96, 96, 134, 134, 134, 162, 162, 162, 183, 183, 183, 185, 185, 185, 197, 197, 197, 230, 230, 230, 291, 291, 294, 294, 294, 306, 306, 306, 313, 389, 389, 412, 412, 412, 455, 455, 455, 461, 462, 462, 494, 494, 494, 502, 502, 502, 559, 559, 559, 582, 602, 602, 602, 603, 603, 609, 640, 640, 640]}, "(ζ, ζ, 0)": {"ζ = 0": [0, 0, 0, 59, 59, 70, 151, 151, 153, 164, 164, 173, 173, 173, 207, 227, 227, 227, 233, 233, 238, 276, 276, 299, 309, 309, 310, 334, 334, 339, 339, 339, 418, 418, 424, 443, 443, 443, 458, 484, 484, 484, 498, 499, 499, 520, 520, 568, 569, 591, 591, 595, 595, 595, 597, 604, 604, 610, 610, 611], "ζ = 1/4*": [48, 59, 75, 80, 82, 123, 152, 152, 159, 160, 169, 171, 177, 187, 200, 209, 210, 234, 237, 241, 247, 272, 275, 292, 295, 303, 311, 326, 330, 332, 346, 353, 409, 410, 416, 446, 452, 456, 460, 473, 479, 492, 492, 500, 504, 522, 529, 548, 560, 572, 580, 586, 597, 599, 606, 609, 615, 617, 626, 631], "ζ = 1/2": [58, 73, 97, 116, 117, 132, 139, 152, 164, 164, 177, 178, 198, 199, 204, 213, 216, 237, 238, 242, 244, 258, 262, 274, 275, 299, 307, 326, 331, 331, 353, 373, 393, 402, 410, 446, 449, 468, 470, 475, 480, 486, 490, 493, 516, 525, 528, 550, 550, 553, 571, 585, 592, 599, 610, 611, 626, 629, 635, 643]}, "(ζ, ζ, ζ)": {"ζ = 0": [0, 0, 0, 59, 59, 70, 151, 151, 153, 164, 164, 173, 173, 173, 207, 227, 227, 227, 233, 233, 238, 276, 276, 299, 309, 309, 310, 334, 334, 339, 339, 339, 418, 418, 424, 443, 443, 443, 458, 484, 484, 484, 498, 499, 499, 520, 520, 568, 569, 591, 591, 595, 595, 595, 597, 604, 604, 610, 610, 611], "ζ = 1/2*": [76, 76, 76, 132, 132, 145, 145, 145, 167, 167, 167, 188, 188, 188, 211, 240, 240, 240, 245, 245, 245, 251, 251, 265, 286, 286, 286, 328, 328, 328, 369, 369, 369, 398, 398, 445, 462, 462, 475, 475, 475, 499, 499, 499, 519, 519, 519, 538, 561, 561, 561, 594, 594, 602, 602, 602, 631, 639, 639, 639], "ζ = 1": [96, 96, 96, 134, 134, 134, 162, 162, 162, 183, 183, 183, 185, 185, 185, 197, 197, 197, 230, 230, 230, 291, 291, 294, 294, 294, 306, 306, 306, 313, 389, 389, 412, 412, 412, 455, 455, 455, 461, 462, 462, 494, 494, 494, 502, 502, 502, 559, 559, 559, 582, 602, 602, 602, 603, 603, 609, 640, 640, 640]}}, "density_of_states": {"bin_width_cm-1": 40, "percent_of_modes": [0, 3, 4, 7, 10, 8, 7, 7, 6, 3, 4, 9, 8, 7, 6, 10, 1]}, "mean_frequency_cm-1": 362, "mean_frequency_by_element_cm-1": {"Dy": 90, "Cu": 270, "Fe": 254, "O": 443}, "debye_temperature_of_the_mean_frequency_K": 694, "widest_gap_cm-1": 19, "branch_groups": [{"branches": 35, "range_cm-1": [0, 424], "kinetic_energy_percent": {"O": 38, "Fe": 32, "Cu": 22}}, {"branches": 25, "range_cm-1": [443, 643], "kinetic_energy_percent": {"O": 91}}], "zero_point_energy_meV_per_atom": 67.3, "vibrational_free_energy_meV_per_atom": {"50 K": 67, "100 K": 66, "200 K": 58, "298 K": 43, "600 K": -40, "1000 K": -204}, "vibrational_entropy_J_per_K_mol_atoms": {"50 K": 1.0, "100 K": 4.0, "200 K": 11.4, "298 K": 18.2, "600 K": 33.2, "1000 K": 45.4}, "isochoric_heat_capacity_J_per_K_mol_atoms": {"50 K": 2.3, "100 K": 7.0, "200 K": 14.8, "298 K": 19.0, "600 K": 23.2, "1000 K": 24.3}, "isochoric_specific_heat_at_298_K_J_per_g_K": 0.494, "mean_on_site_force_constant_N_per_m": {"Dy": 107, "Cu": 360, "Fe": 245, "O": 206}, "rms_displacement_along_one_axis_at_298_K_Å": {"Dy": 0.089, "Cu": 0.06, "Fe": 0.062, "O": 0.074}, "rms_displacement_along_one_axis_at_0_K_Å": {"Dy": 0.037, "Cu": 0.036, "Fe": 0.038, "O": 0.054}}, "ground_state": {"method": "r²SCAN+U", "program": "our DFT code", "energy_above_hull_meV_per_atom": 24, "magnetic_order_without_4f_moments": "antiferromagnetic"}, "notes_on_the_results": {"notes": ["The zone's boundary is listed only where a wave doubles the cell. The softest mode there has 89% of its kinetic energy on Dy, and moves the atoms mostly across the wavevector. Dy moves furthest.", "The forces are those of its calculated antiferromagnetic order at 0 K."]}, "run_times": {"this_property": ["Our DFT code, r²SCAN+U single point, 30 runs (spin-polarised): from 26 s (40 atoms, 108 k-points) to 6.7 min (80 atoms, 54 k-points) on 16 vCPUs, summing to 1.8 h.", "Our DFT code, PBEsol+U single point (40 atoms, 3×3×3 k-mesh, spin-polarised): 20 s on 4 vCPUs (AMD EPYC).", "Our DFT code, PBEsol+U single point, 2 runs (40 atoms, spin-polarised): 14 s (5×5×5 k-mesh) and 24 s (128 k-points) on 16 vCPUs (AMD EPYC).", "Our DFT code, PBEsol+U relaxation (40 atoms, 54 k-points, spin-polarised, 6 steps): 58 s on 16 vCPUs (AMD EPYC).", "Our DFT code, PBEsol+U single point with band energies, 2 runs (40 atoms, 5×5×5 k-mesh, spin-polarised): 22 s (bands at 9 k-points) and 32 s (bands at 37 k-points) on 16 vCPUs (AMD EPYC).", "Our DFT code, PBEsol+U DFPT permittivity and Born charges with their ground state (40 atoms, 5×5×5 k-mesh, 8×8×8 k-mesh for the field's response in a reduced basis, spin-polarised): 9.4 min on 32 vCPUs (AMD EPYC).", "phonopy, phonon spectrum and thermal properties from given force constants (20 atoms): 3 s on 4 vCPUs (AMD EPYC).", "phonopy, phonon density of states from given force constants (20 atoms): 2 s on 4 vCPUs (AMD EPYC).", "phonopy, phonon dispersion from given force constants (20 atoms): 1 s on 4 vCPUs (AMD EPYC).", "Together these used 35 vCPU-hours."]}}